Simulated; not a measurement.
{"formula": "BaZn2(BO3)2", "space_group": "P2_12_12_1", "property": "orbital make-up of the electronic states", "method": {"name": "r²SCAN, with Löwdin's projections of the states", "program": "our DFT code", "known_error": "In our tests on 61 crystals, our DFT code and VASP agreed within 0.05 eV on a centre and 1 point on a share nine times in ten, but another choice of orbitals often changes a share by 10 to 60% of itself, and typically moves a centre by 0.1 eV, or by 0.3 for an early metal's d and 0.7 for a metal's p."}, "notes": ["Our DFT code projects the states on free atoms' orbitals, made orthogonal by Löwdin's method, and our own script averages over energy, so counts and shares are approximate.", "A shell's centre is the mean energy of the middle 80% of its filled states, over all its element's atoms, and its marks are the means around their 10% and 90% points. Its count includes its share of the bonds, so a formally empty shell has one too.", "What a shell has below the lowest energy that is counted, as in the 2s bands of N, O and F, is left out, so its count can be short.", "In our tests against measurement (in arXiv:1505.05245 and arXiv:2007.11150), r²SCAN put the d states of Zn and Cd 1.6 to 3.2 eV too high.", "Energies are from the valence-band top, and states are counted down to −12 eV, or −17 for Ba 5p and Zn 3d. A shell may have gaps between its marks, so its centre is a mean and needn't be a level. Weight in a distant band can pull a mark far out, and the centre too.", "The shares of the highest filled and the lowest empty state are means over any states that are degenerate with them. Those within 0.3 eV can differ, since a flatter band nearby can outweigh that state.", "The empty d shell of Ba is projected on for the shares, and not for the counts.", "The d shell of Ba is wide enough to take in part of the neighbours' states, so its weight in the filled states can be too high.", "These states are calculated without spin–orbit coupling, which would split Ba 5p.", "The remaining notes are on the crystal's structure and ground state.", "The gap in r²SCAN is typically 20 to 30% too narrow, by our tests."], "caution": "Some of these results are doubtful; see the notes after them.", "structure": {"cell": {"a": 4.922, "b": 9.307, "c": 12.131}, "sites": [["Ba", "4a", 0.0306, 0.1047, 0.271], ["Zn", "4a", 0.0473, 0.1302, 0.6052], ["Zn", "4a", 0.0497, 0.3417, 0.0314], ["B", "4a", 0.0303, 0.166, 0.8337], ["B", "4a", 0.0598, 0.4105, 0.5067], ["O", "4a", 0.0372, 0.8342, 0.9054], ["O", "4a", 0.0867, 0.9386, 0.0861], ["O", "4a", 0.0997, 0.5932, 0.748], ["O", "4a", 0.1219, 0.7495, 0.5926], ["O", "4a", 0.1692, 0.5394, 0.0128], ["O", "4a", 0.1922, 0.8335, 0.3425]], "relaxed_in": "r²SCAN", "starting_structure": "a measured one from the Crystallography Open Database"}, "values": {"filled_shells": {"Ba 5p": {"electrons_per_atom": 5.9, "centre_eV": -10.61, "lower_mark_eV": -10.7, "upper_mark_eV": -9.7}, "Zn 3d": {"electrons_per_atom": 9.9, "centre_eV": -4.28, "lower_mark_eV": -5.8, "upper_mark_eV": -2.1}, "B 2p": {"electrons_per_atom": 1.1, "centre_eV": -4.44, "lower_mark_eV": -6.2, "upper_mark_eV": -2.2}, "O 2p": {"electrons_per_atom": 5.2, "centre_eV": -2.88, "lower_mark_eV": -6.3, "upper_mark_eV": -0.5}}, "shares_within_0.3_eV_of_the_valence_band_top_percent": {"O 2p": 88, "Zn 3d": 8, "Ba 5d": 1, "the rest": 2}, "shares_within_0.3_eV_of_the_conduction_band_bottom_percent": {"O 2p": 7, "Ba 5d": 2, "B 2p": 1, "the rest": 91}, "shares_of_the_highest_filled_state_percent": {"O 2p": 89, "Zn 3d": 8, "Ba 5d": 1, "the rest": 2}, "shares_of_the_lowest_empty_state_percent": {"O 2p": 5, "Ba 5d": 1, "the rest": 93}}, "ground_state": {"method": "r²SCAN", "program": "our DFT code", "energy_above_hull_meV_per_atom": 5, "magnetic_order": "none"}, "notes_on_the_results": {"notes": ["The highest energy at which Ba 5p holds most of the states is −10.50 eV, and the next band begins 3.50 eV above that.", "The rest of the states lies in shells that aren't named, such as most elements' outer s, or in no orbital, as between the atoms. At the conduction-band bottom it is so large that the named shells are a poor description. Most metals' empty p shells aren't projected on, so their neighbours' counts and shares take in part of that weight."]}, "run_times": {"this_property": ["Our DFT code, r²SCAN single point with density of states, 2 runs (44 atoms, 45 k-points, 330-point k-mesh for the density of states): 2.5 to 2.7 min each on 16 vCPUs (AMD EPYC).", "Of these, the runs added for the analysis of the shells (methods run: r²SCAN) used 43 vCPU-minutes.", "Of these, the runs added for the analysis of the band edges (methods run: r²SCAN) used 39 vCPU-minutes.", "A calculation may also rest on runs that weren't added for it."]}}